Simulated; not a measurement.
{"formula": "Si", "space_group": "Fd-3m", "property": "a dopant's or impurity's charge states, levels and formation energy", "of": {"defect": "interstitial B"}, "series": ["Guests between the atoms in Si (Fd-3m)", "B between the atoms in different crystals"], "results": {"r²SCAN": {"method": {"name": "r²SCAN supercell at one k-point, searched from several starting structures in PBEsol, corrected for its size, and set against HSE06's band edges, with the energies of the states that are stable or nearly so from a larger supercell of 128 atoms at four k-points", "program": "VASP 6.6.1 for the supercells and the alignment of the band edges, and our DFT code for the host's permittivities, gap in HSE06 and competing phases, with our own scripts for the search, the relaxations and the size correction", "known_error": "As it's run here, against 10 measured levels of interstitials (all in Si or Ge), this method was 0.08 eV off on average, or 7% of the gap (18% at worst), where guessing mid-gap is 27% off. Any that it didn't find in the gap (2) count as at its edge. That passed our mark. The tests of the method as it's run here weren't blind: the calculation, and our rules for which values count, were refined after results on those cases had been seen, though nothing was fitted to them. Formation energies were checked only for 8 interstitial 3d metals in Si, and were 0.43 eV (16%) from measured ones on average, and mostly too low.", "formation_energies": "They are VASP's, all lowered by 0.02 eV, which is our DFT code's difference from it on single points at a charge of +1, each with its own elements. That is because VASP's PAW files here are lighter."}, "values": {"host_band_gap_in_HSE06_eV": 1.14, "stable_charges": [1, -1], "further_charges_may_be_stable": true, "transition_levels": [{"charges": "+1/-1", "above_valence_band_eV": 0.95, "below_conduction_band_eV": 0.19}], "formation_energy_with_fermi_level_at_valence_band_top_eV": {"+1": 2.97, "0": 3.92, "-1": 4.87, "-2": 6.48}, "formation_energy_with_fermi_level_in_mid_gap_eV": 3.54, "growth_for_these_energies": {"favours_the_defect": "most", "chemical_potentials_from_elements_at_0_K_eV": {"B": -0.06}, "in_equilibrium_with": ["solid SiB₃ from the Materials Project"]}}, "bader_charges": {"method": "Bader's partition of r²SCAN's density in our DFT code, on VASP's structures and spins, in units of e. They are usually much smaller than formal charges.", "doubt": "For this defect, or for many in silicon, our DFT code warned of the partition, or left some electrons in basins without a nucleus. So all these charges may be far off.", "by_the_cell's_charge": {"+1": {"guest": -1.44, "nearest_neighbours": [{"element": "Si", "count": 5, "mean_charge": 0.26, "in_the_perfect_crystal": 0.0}]}, "−1": {"guest": -2.08, "nearest_neighbours": [{"element": "Si", "count": 4, "mean_charge": 0.54, "in_the_perfect_crystal": 0.0}]}}}, "second_code": {"method": "Our DFT code repeated the stable states in r²SCAN as single points on VASP's structures and spins, with its own PAW files and its own energies of the elements. It then searched each for a lower electronic state, with the spin free and the atoms held. The structures, the band edges, any change in a larger supercell and any hydrogen-like estimate are taken from the first calculation, so those aren't checked.", "levels_above_valence_band": {"(+1/−1)": {"VASP_eV": 0.95, "dft_eV": 0.95, "difference_as_percent_of_the_gap": -0.2}}, "formation_energy_from_the_elements_in_mid_gap": {"VASP_eV": 3.51, "dft_eV": 3.48, "difference_as_percent": -0.7}, "search_by_charge": {"+1": "It found no state more than 0.05 eV lower.", "−1": "It found no state more than 0.05 eV lower."}}, "g0w0": {"method": "Our DFT code ran G₀W₀ from r²SCAN, without spin–orbit coupling, on the host's own cell, with a k-mesh of 5×5×5, and on the defect's closed shells, with the supercell's 54 sites and one k-point. A closed shell's quasiparticle gives the level with the atoms held, and our own code corrects that for the cell's size, taking its charge as a point. VASP's energy of the relaxation that follows is added where an electron leaves, and subtracted where one arrives. A level that takes several electrons at once is the mean of its steps. These levels weren't converged in the cell's size or checked against measurements, and a d or f level can depend strongly on the functional from which G₀W₀ starts.", "host's_gap_eV": 1.29, "levels": {"(+1/−1)": {"r²SCAN's_level_as_percent_of_HSE06's_gap": 83, "G₀W₀'s_level_above_its_valence_band_eV": 1.06, "as_percent_of_its_gap": 82, "steps": [{"from_charge": 1, "to_charge": 0, "G₀W₀'s_level_with_the_atoms_held_eV": 1.12, "r²SCAN's_relaxation_energy_eV": 0.14, "change_in_a_larger_supercell_eV": 0.04}, {"from_charge": -1, "to_charge": 0, "G₀W₀'s_level_with_the_atoms_held_eV": 0.86, "r²SCAN's_relaxation_energy_eV": 0.2, "change_in_a_larger_supercell_eV": 0.02}]}}}}, "HSE06": {"method": {"name": "HSE06 supercell at one k-point, with the atoms relaxed from where r²SCAN left them after a search in PBEsol, and corrected for its size, with r²SCAN's changes of energy in a larger supercell of 128 atoms at four k-points", "program": "Our DFT code, after the semilocal runs in VASP 6.6.1, with our own scripts for the search, the relaxations and the size correction", "known_error": "As it's run here, against 9 measured levels of interstitials (all in Si or Ge), this method was 0.13 eV off on average, or 12% of the gap (28% at worst), where guessing mid-gap is 26% off. Any that it didn't find in the gap (2) count as at its edge. That missed our pass mark, since it lacked over a fifth of the levels. It gave no value for 1 more. The tests of the method as it's run here weren't blind: the calculation, and our rules for which values count, were refined after results on those cases had been seen, though nothing was fitted to them."}, "values": {"host_band_gap_eV": 1.14, "stable_charges": [1, -1], "further_charges_may_be_stable": true, "transition_levels": [{"charges": "+1/-1", "above_valence_band_eV": 0.92, "below_conduction_band_eV": 0.22}]}}, "DD-RSH-CAM": {"method": {"name": "DD-RSH-CAM supercell at one k-point, with the atoms relaxed from where r²SCAN left them after a search in PBEsol, and corrected for its size, with r²SCAN's changes of energy in a larger supercell of 128 atoms at four k-points", "program": "Our DFT code, after the semilocal runs in VASP 6.6.1, with our own scripts for the search, the relaxations and the size correction", "known_error": "As it's run here, against 9 measured levels of interstitials (all in Si or Ge), this method was 0.23 eV off on average, or 20% of the gap (54% at worst), and mostly too high, where guessing mid-gap is 26% off. Any that it didn't find in the gap (2) count as at its edge. That missed our pass mark, since it lacked over a fifth of the levels. It gave no value for 1 more. The tests of the method as it's run here weren't blind: the calculation, and our rules for which values count, were refined after results on those cases had been seen, though nothing was fitted to them."}, "values": {"host_band_gap_eV": 1.09, "stable_charges": [1, -1], "further_charges_may_be_stable": true, "transition_levels": [{"charges": "+1/-1", "above_valence_band_eV": 0.92, "below_conduction_band_eV": 0.16}]}}}, "formation_energy_from_the_elements_in_mid_gap": {"about": "The guest comes from its element at 0 K, and any atom that it replaces returns to its own, so no compound limits their chemical potentials. The Fermi level is in the middle of HSE06's gap, and each method has its own lowest charge there. The elements have r²SCAN's structures and magnetic orders in each method, but for weak moments and moves worth under 0.05 eV, and any change that r²SCAN found in a larger supercell is added in each. Unless it's noted otherwise, the r²SCAN and rev-vdW-DF2 values are VASP's, shifted by our DFT code's difference from it on single points in r²SCAN. The HSE06 value comes from the same code and supercells as its levels, with no dispersion forces. The rev-vdW-DF2 value comes from single points in VASP on r²SCAN's structures and spins, at each charge within 0.5 eV of the lowest in r²SCAN. HSE06's and rev-vdW-DF2's formation energies haven't been checked against measurements.", "r²SCAN": {"program": "VASP, shifted towards our DFT code", "charge": 1, "energy_eV": 3.48}, "HSE06": {"program": "our DFT code", "charge": 1, "energy_eV": 3.62, "by_charge_with_fermi_level_at_valence_band_top_eV": {"+1": 3.05, "−1": 4.88}}, "rev-vdW-DF2": {"program": "VASP, shifted towards our DFT code", "charge": 1, "energy_eV": 3.18}, "agreement": {"on_the_sign": "they agree", "spread_eV": 0.44, "spread_as_percent_of_the_mean_size": 13}}, "explaining_quantities": {"about": "These are for the first supercell, and the charges that came out stable, except those whose energy is only an estimate. Each functional relaxes from the last one's structure, and stops once it's predicted to gain under 8 meV more (16 in r²SCAN, after its first step), so distances may be a few hundredths of an Å off its own minimum, or still the last one's. One k-point can split bonds that should be equal, by as much as 6% for a soft centre in a narrow gap, and so a splitting of that size doesn't show a real distortion. A guest's move off its site may be false too. Orbitals are Kohn–Sham ones at the supercell's one k-point, which misses the band edges, and count from that functional's own valence-band top with no correction for the cell's charge, so they aren't transition levels. The nearest atoms needn't all be bonded.", "host_band_edges_on_r²SCAN's_structure_with_the_mean_potentials_aligned": {"r²SCAN": {"valence_band_top_eV": 0.0, "conduction_band_bottom_eV": 0.79}, "HSE06": {"valence_band_top_eV": -0.26, "conduction_band_bottom_eV": 0.88}}, "host_static_permittivity_in_r²SCAN_principal_values": [11.7, 11.7, 11.7], "r²SCAN": {"moments_and_shares": "within VASP's atomic spheres", "by_charge": {"+1": {"nearest_atoms_Å": {"Si": [2.05, 2.11, 2.23, 2.24, 2.24]}, "largest_move_of_a_host_atom_Å": 2.03, "the_cell's_moment_μB": 0, "highest_filled_orbital": {"eV": -0.22, "percent_on_the_guest": 2}, "lowest_empty_orbital": {"eV": 0.93, "percent_on_the_guest": 4}}, "-1": {"nearest_atoms_Å": {"Si": [1.95, 1.99, 2.08, 2.1]}, "largest_move_of_a_host_atom_Å": 1.52, "the_cell's_moment_μB": 0, "highest_filled_orbital": {"eV": 0.34, "percent_on_the_guest": 21}, "lowest_empty_orbital": {"eV": 0.94, "percent_on_the_guest": 7}}}}, "HSE06": {"moments_and_shares": "Hirshfeld's and Voronoi's, in our DFT code", "by_charge": {"+1": {"nearest_atoms_Å": {"Si": [2.04, 2.11, 2.24, 2.24, 2.24]}, "largest_move_of_a_host_atom_Å": 2.01, "the_cell's_moment_μB": 0, "highest_filled_orbital": {"eV": -0.28, "percent_on_the_guest": 1}, "lowest_empty_orbital": {"eV": 1.33, "percent_on_the_guest": 3}}, "-1": {"nearest_atoms_Å": {"Si": [1.94, 1.99, 2.07, 2.1]}, "largest_move_of_a_host_atom_Å": 1.51, "the_cell's_moment_μB": 0, "highest_filled_orbital": {"eV": 0.34, "percent_on_the_guest": 14}, "lowest_empty_orbital": {"eV": 1.35, "percent_on_the_guest": 4}}}}, "DD-RSH-CAM": {"moments_and_shares": "Hirshfeld's and Voronoi's, in our DFT code", "by_charge": {"+1": {"nearest_atoms_Å": {"Si": [2.05, 2.11, 2.23, 2.24, 2.24]}, "largest_move_of_a_host_atom_Å": 2.02, "the_cell's_moment_μB": 0, "highest_filled_orbital": {"eV": -0.27, "percent_on_the_guest": 1}, "lowest_empty_orbital": {"eV": 1.28, "percent_on_the_guest": 3}}, "-1": {"nearest_atoms_Å": {"Si": [1.94, 1.99, 2.08, 2.1]}, "largest_move_of_a_host_atom_Å": 1.51, "the_cell's_moment_μB": 0, "highest_filled_orbital": {"eV": 0.32, "percent_on_the_guest": 15}, "lowest_empty_orbital": {"eV": 1.3, "percent_on_the_guest": 4}}}}}, "structure": {"host": {"relaxed_in": "r²SCAN", "relaxed_by": "our DFT code", "origin_choice": 2, "cell": {"a": 5.444}, "sites": [["Si", "8a", 0.125, 0.125, 0.125]], "starting_structure": "a measured one from the Crystallography Open Database"}, "defect_in_r²SCAN": {"supercell_vectors_Å": [[8.167, -8.167, 0.0], [8.167, 0.0, 8.167], [0.0, -8.167, 8.167]], "the_16_nearest_atoms_from_the_guest_by_charge_Å": {"+1": [["Si", 1.18, -1.18, -1.2], ["Si", -1.23, 1.24, 1.19], ["Si", 1.24, 1.35, -1.27], ["Si", -1.35, -1.25, -1.28], ["Si", 1.27, -1.27, 1.34], ["Si", -2.67, 0.0, 2.65], ["Si", 0.01, 2.68, 2.65], ["Si", -2.66, 2.67, -0.03], ["Si", -0.02, -2.73, 2.71], ["Si", 2.73, 0.02, 2.71], ["Si", -2.71, -2.73, 0.0], ["Si", 2.73, 2.71, 0.0], ["Si", -0.02, 2.72, -2.74], ["Si", -2.72, 0.02, -2.74], ["Si", 2.74, -2.73, 0.01], ["Si", -0.03, -2.73, -2.76]], "-1": [["Si", 1.38, -1.36, -0.2], ["Si", -0.9, 0.93, 1.51], ["Si", -1.03, -1.45, -1.06], ["Si", 1.49, 1.05, -1.04], ["Si", -2.29, 2.3, 0.27], ["Si", 2.05, -1.99, 1.9], ["Si", 0.33, 2.42, -2.5], ["Si", -2.41, -0.31, -2.51], ["Si", 0.37, -2.96, -2.32], ["Si", 2.99, -0.36, -2.32], ["Si", -2.34, -0.32, 2.98], ["Si", -2.34, -2.98, 0.25], ["Si", 0.34, 2.36, 2.97], ["Si", 3.02, 2.37, 0.26], ["Si", -3.73, 1.03, -1.1], ["Si", -1.01, 3.74, -1.1]]}}}, "notes": {"on all the methods": ["Charges from +3 to −3 were calculated, in a supercell of 54 atoms whose images lie 11.5 Å apart. There, at one mean-value k-point, away from Γ, VASP relaxed 89 defect structures with PBEsol, and then, with r²SCAN, the best at each charge that the defect held. A relaxation stops, often at its first step in the second functional, once it is predicted to gain under 4 meV more in the first or 8 meV in the second (16 after its first step), and that gain is counted. One that runs out of steps may have up to 50 meV left. The size correction (after Kumagai and Oba) uses a static permittivity of 11.7. Of the structures in PBEsol, 48 began from random places, at charges of +1, 0, −1 and −2, and five of these came to no usable end. Where PBEsol left other forms near the best there, the lowest few were relaxed in r²SCAN too. Last, two in PBEsol began from the best structure of a nearby charge. That stage, with its finds carried to nearby charges, lowered the first supercell's own state by 0.17 eV at 0.", "Only its likeliest places and some random ones were calculated, so a lower one may have been missed.", "A guest that takes a host atom's site, and leaves that atom between the others, can count as this defect too, but the search often misses such forms. The values aren't compared with those of the two as separate defects, which may cost less.", "At a charge of +1 it has in effect taken one Si's site in the first supercell, so the atom without a site is the host's.", "Only the nearest neighbours are listed, so longer bonds may be left out.", "Every value leaves out spin–orbit coupling, which in r²SCAN narrows the host's gap by 0.02 eV (2%).", "The host was relaxed with its symmetry kept. On a coarser k-mesh that both codes took, VASP's gap with the supercell's PAW files differs from our DFT code's in HSE06 by +0.010 eV (+0.9%), and in DD-RSH-CAM by +0.034 eV (+3.1%).", "DD-RSH-CAM's share of exact exchange comes from the electronic permittivity in r²SCAN, and wasn't made self-consistent. Fitted to the screening in the random-phase approximation on r²SCAN's bands, its inverse range is 1.23 Å⁻¹.", "The search can still miss a lower structure. In 91 settled defects of a random sample, twelve further random starting structures at each charge that they held lowered the least energy at some Fermi level by over 0.1 eV in 11, in r²SCAN's first supercell. The median of those falls was 0.4 eV (17% of the gap), and the largest 1.9 eV. Counting unstable charges too, 27 of 424 states fell by over 0.1 eV. This record's values include no such further random structures.", "At a charge of 0, the stage with random starts replaced the search's earlier state, for a gain of under 0.5 eV. That earlier state didn't go on to any larger supercell or hybrid, where it could be the lower. ", "To scale any error here, 0.1 eV is 8.8% of this crystal's gap in HSE06. The tests and other runs of ours that the methods' notes cite mostly used earlier builds of the programs."], "on r²SCAN": ["Aligned by the mean electrostatic potential, HSE06's valence-band top lies 0.26 eV below r²SCAN's, and its conduction-band bottom 0.09 eV above r²SCAN's, whose gap is 0.79 eV with the supercell's settings. Unless it is said below, a deep level stays put while those edges move, so its depth changes by that edge's shift.", "With r²SCAN, VASP also relaxed the states that are stable or nearly so in a larger supercell, of 128 atoms whose images lie 15.4 Å apart, and corrected them likewise. That changed their energies by +0.04 eV at +1, +0.08 eV at 0 and +0.10 eV at −1. In that cell they and the perfect crystal were last relaxed with four k-points in place of one, which by itself changed their energies by up to 0.14 eV. The results include those changes, while the structures and the relaxation that follows a capture are the first cell's. Any other charge takes the change of the nearest one that was repeated. Counting from the valence-band top, the first cell alone gave (+1/0) at 0.92 eV; (0/−1) at 0.92 eV.", "The level (+1/−1) takes more than one electron at once, but there the charge 0 lies 0.00 eV higher, so near that a negative U isn't shown.", "At a charge of +1, it has 5 Si at 2.05 to 2.24 Å, and one Si atom has moved 2.0 Å away from it. At a charge of −1, it has 4 Si at 1.95 to 2.10 Å, and one Si atom has moved 1.5 Å away from it.", "From its element at 0 K, whatever else that would form, it costs 0.06 eV less.", "At a charge of −1 the defect can capture a hole from the valence-band top, which frees 0.94 eV. The atoms then move, by 2.2 amu^½ Å in mass-weighted distance, and give 0.20 eV to phonons, so the emission peaks at 0.74 eV. By the forces that set off that motion, the phonons' mean energy is 34 meV, and so the Huang–Rhys factor is 6.0. That makes the band 0.20 eV wide at half its height in the cold, and 0.26 eV at 300 K. The two states' parabolas cross 0.68 eV up, which is the classical barrier to capture without light. Any error in HSE06's gap passes into these energies. This capture is at the level (0/−1), 0.94 eV above the valence-band top and 0.20 eV below the conduction-band bottom. That isn't among the levels above, since the state at a charge of 0 misses being stable by 0.00 eV where it comes nearest. In that state, with one unpaired electron and 47% of the atoms' spin on one B, it has 4 Si at 1.99 to 2.15 Å, and one Si atom has moved 1.7 Å away from it. Stiff modes rule the phonons' mean energy, so the Huang–Rhys factor is a lower bound. In our tests of an earlier version of this method in GaN, emission peaks were 0.15 to 0.9 eV too low, or 4 to 26% of its gap.", "With the Fermi level at the valence-band top, the formation energy is 8.52 eV at a charge of −3. By these runs that charge is never stable, and in a larger cell the defect may not keep it.", "At a charge of −2, where it isn't stable, the last carriers may be the band's own, which only so small a cell holds near the defect.", "The chemical potentials rest on energies at 0 K in r²SCAN, by our DFT code, of the elements, the host and any competing phases, each relaxed within its symmetry and searched for lower magnetic states in small cells. Those phases were picked from lists of known and predicted crystals by earlier calculations and learned potentials' estimates, so one may have been missed. Unmeasured cells that seem to be only the host with a little of the guest weren't counted."], "on HSE06": ["Our DFT code then relaxed the perfect cell and six of the defect's structures in HSE06, on the same lattice. The perfect cell's atoms hardly moved. The valence-band top is the perfect cell's highest level, moved by HSE06's step from its k-point to the true top, and the gap of 1.1 eV is HSE06's by our DFT code.", "At each structure's end our DFT code searched for a lower electronic state, with the net spin free. The atoms were held in that search, so it can miss a state that is lower only once they have moved. For the states that count it found none more than 0.03 eV lower.", "With r²SCAN, VASP also relaxed the states that are stable or nearly so in a larger supercell, of 128 atoms whose images lie 15.4 Å apart, and corrected them likewise. That changed their energies by +0.04 eV at +1, +0.08 eV at 0 and +0.10 eV at −1. In that cell they and the perfect crystal were last relaxed with four k-points in place of one, which by itself changed their energies by up to 0.14 eV. HSE06 wasn't run in that cell, and its energies at those charges are given the same changes. Any other charge takes the change of the nearest one that was repeated.", "As the Fermi level rises through the gap, the defect's charge goes from +1 to −1. (+1/−1) lies 0.92 eV above the valence-band top and 0.22 eV below the conduction-band bottom. It takes more than one electron at once, but there the charge 0 lies 0.05 eV higher, so near that a negative U isn't shown.", "Counting from the valence-band top, the study from r²SCAN's energies, in the same gap, has (+1/−1) at 0.95 eV.", "At a charge of +1, it has 5 Si at 2.04 to 2.24 Å, and one Si atom has moved 2.0 Å away from it. At a charge of −1, it has 4 Si at 1.94 to 2.10 Å, and one Si atom has moved 1.5 Å away from it.", "The defect's own relaxation in HSE06 gained 0.01 eV at +1, 0.01 eV at 0, 0.01 eV at −1, 0.01 eV at −2 and 0.01 eV at −3.", "The following capture's numbers are only for information, and aren't settled, since one of its two states isn't counted as stable. At a charge of −1 the defect can capture a hole from the valence-band top, which frees 0.86 eV. The atoms then move, by 2.2 amu^½ Å in mass-weighted distance, and give 0.22 eV to phonons, so the emission peaks at 0.65 eV. By the forces that set off that motion, the phonons' mean energy is 34 meV, and so the Huang–Rhys factor is 6.2. That makes the band 0.20 eV wide at half its height in the cold, and 0.27 eV at 300 K. The two states' parabolas cross 0.49 eV up, which is the classical barrier to capture without light. Any error in HSE06's gap passes into these energies. This capture is at the level (0/−1), 0.86 eV above the valence-band top and 0.28 eV below the conduction-band bottom. That isn't among the levels above, since the state at a charge of 0 misses being stable by 0.05 eV where it comes nearest. In that state, with one unpaired electron and 38% of the atoms' spin on one B and one Si, it has 4 Si at 1.99 to 2.16 Å, and one Si atom has moved 1.7 Å away from it."], "on DD-RSH-CAM": ["Our DFT code then relaxed the perfect cell and six of the defect's structures in DD-RSH-CAM, on the same lattice. The perfect cell's atoms hardly moved. The valence-band top is the perfect cell's highest level, moved by DD-RSH-CAM's step from its k-point to the true top, and the gap of 1.1 eV is DD-RSH-CAM's by our DFT code. DD-RSH-CAM's share of exact exchange falls from 100% at short range to 8% at long range, which is the inverse of the crystal's electronic permittivity, and is half way between at 0.4 Å.", "At each structure's end our DFT code searched for a lower electronic state, with the net spin free. The atoms were held in that search, so it can miss a state that is lower only once they have moved. For the states that count it found none more than 0.03 eV lower.", "With r²SCAN, VASP also relaxed the states that are stable or nearly so in a larger supercell, of 128 atoms whose images lie 15.4 Å apart, and corrected them likewise. That changed their energies by +0.04 eV at +1, +0.08 eV at 0 and +0.10 eV at −1. In that cell they and the perfect crystal were last relaxed with four k-points in place of one, which by itself changed their energies by up to 0.14 eV. DD-RSH-CAM wasn't run in that cell, and its energies at those charges are given the same changes. Any other charge takes the change of the nearest one that was repeated.", "As the Fermi level rises through the gap, the defect's charge goes from +1 to −1. (+1/−1) lies 0.92 eV above the valence-band top and 0.16 eV below the conduction-band bottom. It takes more than one electron at once, but there the charge 0 lies 0.07 eV higher, so near that a negative U isn't shown.", "Counting from the valence-band top, the study from r²SCAN's energies, in HSE06's gap of 1.1 eV, has (+1/−1) at 0.95 eV. That puts (+1/−1) 0.19 eV below HSE06's conduction-band bottom.", "At a charge of +1, it has 5 Si at 2.05 to 2.24 Å, and one Si atom has moved 2.0 Å away from it. At a charge of −1, it has 4 Si at 1.94 to 2.10 Å, and one Si atom has moved 1.5 Å away from it.", "The defect's own relaxation in DD-RSH-CAM gained 0.01 eV at +1, 0.01 eV at 0, 0.01 eV at −1, 0.01 eV at −2 and 0.01 eV at −3.", "The following capture's numbers are only for information, and aren't settled, since one of its two states isn't counted as stable. At a charge of −1 the defect can capture a hole from the valence-band top, which frees 0.86 eV. The atoms then move, by 2.2 amu^½ Å in mass-weighted distance, and give 0.22 eV to phonons, so the emission peaks at 0.64 eV. By the forces that set off that motion, the phonons' mean energy is 33 meV, and so the Huang–Rhys factor is 6.6. That makes the band 0.20 eV wide at half its height in the cold, and 0.27 eV at 300 K. The two states' parabolas cross 0.46 eV up, which is the classical barrier to capture without light. Any error in DD-RSH-CAM's gap passes into these energies. This capture is at the level (0/−1), 0.86 eV above the valence-band top and 0.23 eV below the conduction-band bottom. That isn't among the levels above, since the state at a charge of 0 misses being stable by 0.07 eV where it comes nearest. In that state, with one unpaired electron and 36% of the atoms' spin on one B and one Si, it has 4 Si at 1.99 to 2.16 Å, and one Si atom has moved 1.7 Å away from it."]}, "run_times": ["HSE06 single point, with a search for lower states, in our DFT code (54 atoms): 60 s on 8 vCPUs (AMD EPYC).", "HSE06 relaxation, with a search for lower states, in our DFT code (54 atoms): 27 s on 8 vCPUs (AMD EPYC).", "HSE06 band edges of the host in our DFT code (2 atoms): 4 s on 16 vCPUs (AMD EPYC).", "HSE06 relaxation, with a search for lower states, in our DFT code, 4 runs (55 atoms): 11 to 15 s each on one H100.", "HSE06 relaxation, with a search for lower states, in our DFT code, 2 runs (55 atoms): 16 to 22 s each on one H200.", "DD-RSH-CAM single point, with a search for lower states, in our DFT code (54 atoms): 63 s on 8 vCPUs (AMD EPYC).", "DD-RSH-CAM relaxation, with a search for lower states, in our DFT code (54 atoms): 32 s on 8 vCPUs (AMD EPYC).", "DD-RSH-CAM band edges of the host in our DFT code (2 atoms): 5 s on 16 vCPUs (AMD EPYC).", "DD-RSH-CAM relaxation, with a search for lower states, in our DFT code, 4 runs (55 atoms): 17 to 35 s each on one H100.", "DD-RSH-CAM relaxation, with a search for lower states, in our DFT code, 2 runs (55 atoms): 18 to 21 s each on one H200.", "HSE06 single point, with a search for lower states, in our DFT code (55 atoms): 10 s on one H100.", "DD-RSH-CAM single point, with a search for lower states, in our DFT code (55 atoms): 16 s on one H100.", "HSE06 single point of a reference in our DFT code (12 atoms): 18 s on 8 vCPUs (AMD EPYC).", "r²SCAN single point, with a search for lower states, in our DFT code, 3 runs (54 to 55 atoms): 30 to 40 s each on 8 vCPUs (AMD EPYC).", "r²SCAN single point of a reference in our DFT code (12 atoms): 3 s on 8 vCPUs (AMD EPYC).", "G₀W₀ of the host in our DFT code (2 atoms): 4 s on 32 vCPUs (AMD EPYC).", "G₀W₀ of a doped supercell in our DFT code, 2 runs (55 atoms): 43 s each on 16 vCPUs (AMD EPYC)."]}